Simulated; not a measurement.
{"formula": "CsH2", "space_group": "C2/m", "property": "effective masses", "method": {"name": "r²SCAN without spin–orbit coupling or phonons, as the bare bands' conductivity masses, averaged over each edge's carriers at 300 K", "program": "The DFT code and BoltzTraP2 26.3.1", "known_error": "In our tests against HSE06 with spin–orbit coupling, r²SCAN's mean masses were 8% off for the electrons of 12 semiconductors and 13% off for the holes of nine, which were mostly too light."}, "notes": ["A carrier's mass is the harmonic mean over directions.", "The distance to the next band is the least at one k-point, among the states within 0.1 eV of the edge.", "Coordinates of k are in the reciprocal axes of the conventional cell.", "The remaining notes are on the crystal's structure and ground state.", "The gap in r²SCAN is typically 20 to 30% too narrow, by our tests."], "values": {"electron_mass_mₑ": 1.0, "electron_masses_by_direction_mₑ": {"at 11° from [101]": 0.72, "at 23° from c": 0.78, "along b": 3.3}, "electron_density_of_states_mass_mₑ": 2.6, "effective_density_of_conduction_states_at_300_K_per_cm3": 1.1e+20, "conduction_bottom_at": "zone-boundary point k = (0.5, 0.5, −0.5)", "distance_to_the_next_conduction_band_eV": 1.07, "hole_mass_mₑ": 1.7, "hole_masses_by_direction_mₑ": {"normal to the ab plane": 0.88, "along b": 2.0, "along a": 5.6}, "hole_density_of_states_mass_mₑ": 3.1, "effective_density_of_valence_states_at_300_K_per_cm3": 1.4e+20, "valence_top_at": "near k = (0, 0.59, 0.5)", "distance_to_the_next_valence_band_eV": 0.03}, "structure": {"cell": {"a": 8.606, "b": 5.699, "c": 6.342, "beta": 93.22}, "sites": [["Cs", "4i", 0.1689, 0, 0.2523], ["H", "4i", 0.191, 0, 0.7535], ["H", "4i", 0.4638, 0, 0.9637]], "relaxed_in": "r²SCAN", "starting_structure": "a calculated one from the Alexandria database"}, "ground_state": {"method": "r²SCAN", "program": "dft", "energy_above_hull_meV_per_atom": 16, "magnetic_order": "none"}, "run_times": {"this_property": ["r²SCAN single point with band energies, 2 runs (6 atoms, 60 k-points): 5 s (bands at 2 k-points) and 10 s (bands at 114 k-points) on 4 vCPUs (Intel Xeon).", "r²SCAN single point with band energies, 4 runs (6 atoms, 60 k-points): from 5 s to 7 s (both of those: bands at 320 k-points) on 16 vCPUs (Intel Xeon), summing to 26 s.", "BoltzTraP2, band interpolation and Boltzmann transport (6 atoms, 3 bands, 626 irreducible k-points): 11 s on 4 vCPUs (AMD EPYC).", "Together these used 8.7 vCPU-minutes."]}}